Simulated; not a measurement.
{"formula": "GdYbAg2", "space_group": "Fm-3m", "property": "Mössbauer parameters", "of": {"nucleus": "155Gd"}, "method": {"name": "r²SCAN", "program": "dft", "known_error": "In our tests its isomer shifts missed 17 measured ones by 0.02 mm/s on average, of a range of 0.7."}, "notes": ["The parameters are for atoms at rest. Velocities are for the γ ray of 86.5 keV. The coupling is eQVzz, for the ground level's tabulated quadrupole moment Q of +1270 mb (Stone, IAEA, INDC(NDS)-0833, 2021).", "The isomer shift is against a source in SmPd₃, from the density at the nucleus by a straight line that is fitted to the measured shifts of 17 sites. Thirteen of those sites are in closely related silicides, and none is in an oxide. In our tests on three metals, Vzz was 0.4 to 1.6 times the measured one.", "Spin–orbit coupling is left out, which can move the gradients at and beside Gd and Yb. In our tests it moved some heavy elements' by next to nothing, and Bi's in Bi₂Se₃ by over half.", "The gradients are those of the magnetic state, whose order, uneven filling of the orbitals or slight distortion can give a site a gradient or an asymmetry that the structure's symmetry forbids.", "The remaining notes are on the crystal's structure and ground state.", "r²SCAN binds trivalent Yb too weakly, by about 0.6 eV for each Yb atom beyond its usual error, and divalent YbCl₂ by 0.4, in our tests against measurement. It also puts Yb's filled 4f levels too high, which narrows the gap of a compound of divalent Yb or closes it.", "r²SCAN can choose the wrong magnetic order in a metal."], "caution": "Some of these results are doubtful; see the notes after them.", "structure": {"cell": {"a": 7.268}, "sites": [["Gd", "4a", 0, 0, 0], ["Yb", "4b", 0.5, 0.5, 0.5], ["Ag", "8c", 0.25, 0.25, 0.25]], "relaxed_in": "r²SCAN", "starting_structure": "a calculated one from the Alexandria database"}, "values": {"sites": {"Gd": {"isomer_shift_mm_per_s": 0.22, "quadrupole_coupling_mm_per_s": -0.2, "Vzz_1e21_V_per_m2": -0.45, "asymmetry": 0, "Vzz_axis": "along ⟨100⟩"}}}, "ground_state": {"method": "r²SCAN", "program": "dft", "energy_above_hull_meV_per_atom": 0, "magnetic_order": "antiferromagnetic"}, "notes_on_the_results": {"notes": ["At Gd, a coarser mesh of k-points changes the quadrupole coupling by 0.02 mm/s.", "No hyperfine field is given, since in our tests at Eu and Gd its contact part was 3 to 8 times the whole measured field.", "The structure's symmetry would allow no gradient at Gd, but the magnetic order, or a distortion too slight to be shown, breaks that symmetry.", "The remaining notes are on the crystal's structure and ground state.", "In its magnetic order, a distortion strains the crystal by up to 0.5%, which is averaged out in the structure that is given.", "Spin–orbit coupling takes the ground state's density of states at the Fermi level from 0.98 to 1.44 per eV per atom. So large a change may come from a sharp peak, and is then unreliable."]}, "run_times": {"this_property": ["r²SCAN single point with electric field gradients, 2 runs (8 atoms, spin-polarised): 88 s (972 k-points) and 9.2 min (1,936 k-points) on 16 vCPUs (Intel Xeon)."]}}